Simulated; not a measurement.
{"formula": "Y3Co6Sn5", "space_group": "Immm", "property": "Bader charges", "method": {"name": "r²SCAN, with Bader's analysis of the density", "program": "our DFT code", "known_error": "In our tests on over 100 crystals, our DFT code's and VASP's mean charges of an element differed by 0.01 e in the median, and by about 0.3 e at most, in perchlorates, where our DFT code's match a calculation with all the electrons."}, "notes": ["Sites are numbered by element in the order of the structure's list, and are given only where an element's atoms differ by 0.05 e or more.", "A Bader charge is not an oxidation state: in a salt it's usually smaller, and in an alloy it also counts how the atoms share the space.", "Our own script averages the atoms' charges, and gives any maximum of the density on a bond between two like atoms of a non-metal or metalloid to those atoms.", "Electrons between the atoms, as in an electride, count as an atom's unless the density has a maximum there.", "The values leave out spin–orbit coupling.", "The remaining notes are on the crystal's structure and ground state.", "r²SCAN puts the magnetic metals Cr, Fe and Co too low in energy beside many of their compounds, so one that has been made can seem unstable, most of all where that element is among its competing phases.", "r²SCAN can give a metal moments that are too large, or that the real one lacks, and can choose the wrong order."], "structure": {"cell": {"a": 4.243, "b": 9.806, "c": 12.527}, "sites": [["Y", "2a", 0, 0, 0], ["Y", "4i", 0, 0, 0.3174], ["Co", "4h", 0, 0.2063, 0.5], ["Co", "8l", 0, 0.2745, 0.1075], ["Sn", "2d", 0.5, 0, 0.5], ["Sn", "8l", 0, 0.3443, 0.3222]], "relaxed_in": "r²SCAN", "starting_structure": "a calculated one from the Materials Project"}, "values": {"mean_charges_e": {"Y": 1.64, "Co": -0.39, "Sn": -0.52}, "charges_of_unlike_sites_e": {"Y1": 1.68, "Y2": 1.62, "Co1": -0.2, "Co2": -0.48, "Sn1": -0.47, "Sn2": -0.53}, "mean_basin_volumes_Å3": {"Y": 15.9, "Co": 15.1, "Sn": 24.5}}, "ground_state": {"method": "r²SCAN", "program": "our DFT code", "energy_above_hull_meV_per_atom": 62, "magnetic_order": "antiferromagnetic"}, "run_times": {"this_property": ["Our DFT code, r²SCAN single point with Bader charges (28 atoms, 200 k-points, spin-polarised): 7.2 min on 16 vCPUs (Intel Xeon)."]}}